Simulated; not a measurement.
{"formula": "Cs2PaI6", "space_group": "Fm-3m", "property": "altermagnetism and spin splitting", "method": {"name": "r²SCAN+rVV10", "program": "dft", "known_error": "Its classing of a given order agreed with a second analysis for all 137 antiferromagnets in our tests, so it is as sure as the calculated order and structure."}, "notes": ["The values leave out spin–orbit coupling.", "The remaining notes are on the crystal's structure and ground state.", "Few compounds of Pa have been made, so a missing competing phase is likelier than usual.", "A partly filled 5f shell has several states in r²SCAN, and a calculation can end in one that is up to 0.1 eV per atom above the lowest, with another gap and another ranking of the magnetic orders.", "The moments on protactinium are the spins alone, without the orbital moment, which opposes the spin and is usually as large or larger. The real moments on protactinium, and their order, may be quite different, or they may vanish.", "r²SCAN puts the filled 5f levels of protactinium too high and the empty ones too low, so the real gap may be much wider than r²SCAN's, as it was by 1.5 to 2 eV in our tests of three dioxides.", "With spin–orbit coupling a gap in r²SCAN+rVV10 is usually too narrow, so it needn't be nearer the real one than the gap without.", "r²SCAN+rVV10 can choose the wrong magnetic order, or give one to a crystal that really has none."], "caution": "The crystal's structure or ground state is in some doubt; see the notes after the results.", "values": {"is_altermagnet": false, "largest_spin_moment_within_a_sphere_μB": 1.03}, "structure": {"cell": {"a": 11.873}, "sites": [["Cs", "8c", 0.25, 0.25, 0.25], ["Pa", "4a", 0, 0, 0], ["I", "24e", 0.2544, 0, 0]], "relaxed_in": "r²SCAN+rVV10", "starting_structure": "a calculated one from the Open Quantum Materials Database"}, "ground_state": {"method": "r²SCAN+rVV10", "program": "dft", "energy_above_hull_meV_per_atom": 0, "magnetic_order": "antiferromagnetic"}, "notes_on_the_results": {"notes": ["In the calculated order, spins are opposed in 2/3 of the Pa–Pa pairs at 8.40 Å and in none at 11.87 Å. The real crystal's pattern can be another.", "It isn't an altermagnet, since a translation takes one spin's atoms to the other's, which makes the two spins' bands the same at every k-point. None of the orders that were searched is one.", "The remaining notes are on the crystal's structure and ground state.", "The spins lie 8.4 Å or more apart and hardly couple, so they would be paramagnetic at all but the lowest temperatures.", "The ground state's band edges weren't searched for again with spin–orbit coupling, so its gap with that may be too wide."]}}